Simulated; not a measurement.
{"material": "amorphous SiO₂/largely crystalline HfO₂ with an oxide layer of Nd", "family": "dipole layers between amorphous silica and largely crystalline hafnia", "design": {"dopant": "Nd", "codopant": null, "share": 50}, "added_cations_1e14_per_cm2": {"Nd": 7.26}, "method": "Learned potentials made this structure. NEP89 quenched the two films, and PET-MAD relaxed them, and then, with every mass set to 25 u, melted the middle of the stack at 5000 K, held it at 3200 K for 4.5 ps, cooled it to 1400 K in 9 ps and then to 100 K, and relaxed it. r²SCAN in our DFT code at 500 eV (PAW, Γ point, dipole correction) then relaxed it for up to 12 steps, towards 0.12 eV/Å. Atoms tagged 0 stayed where the potentials put them, and those tagged 2 moved as one body. The undoped stacks' and crystalline oxides' values were calculated beforehand in our DFT code, with the same PAW files. A threshold shift is the vacuum step of a blank, which is the same stack with a layer of HfO₂, less this stack's. The learned potential is poor for open 4f shells, so it melted La in place of Nd, and only the DFT relaxation tells the two apart. There Nd is trivalent, with its 4f electrons held in the core, so their levels are left out of the gap.", "check_against_measurements": "This method missed its check: for six elements, differences between mean shifts were 0.32 V off, where 0.25 was allowed and predicting no change gives 0.44. That supports a large change's direction, and not its size. The other quantities are unchecked. No measured shift was compared for Nd.", "limits": "There is no silicon channel, gate metal or fixed charge, and the layer was put at the interface by hand. The potentials have no explicit long-range electrostatics. PET-MAD's energies favour large dipoles more than r²SCAN's do, so it probably exaggerates differences between layers. The slab's free faces can set its gap. The melt's height is fixed by an assumed volume for each oxide, which the added thickness mostly repeats.", "note": "This is one small glass. Its step scatters from glass to glass by 0.6 to 1.2 V, depending on the layer, so only the mean of many is a prediction. A state's shares are as our DFT code divides it among the atoms, and another division would give other shares.", "caution": "Some of these results are doubtful; see the notes after them.", "zero_of_the_shifts": "The blank only adds HfO₂ to HfO₂, which should shift nothing, yet its vacuum step lies 0.26 ± 0.05 V from that of the stack with no layer, for an unknown cause. So the zero of these shifts is unsure by about that much, and those from the blank were mostly more negative than the measured ones.", "threshold_shift_of_all_cells_V": {"mean": -0.508, "standard_error": 0.069, "cells": 127, "mean_from_the_stack_with_no_layer": -0.242}, "r2SCAN": {"vacuum_step_hafnia_less_silica_eV": 0.121, "slab_gap_eV": 4.096, "highest_filled_state_shares": {"O": 0.95, "Si": 0.0, "Hf": 0.05, "Nd": 0.0}, "lowest_empty_state_shares": {"O": 0.68, "Si": 0.24, "Hf": 0.02, "Nd": 0.05}, "threshold_shift_V": -1.706, "largest_force_left_eV_per_angstrom": 0.655, "dopants": {"Nd": {"effective_coordination_number": 5.53, "oxygen_bond_angstrom": 2.378, "share_of_its_oxygens_on_Si": 0.36, "share_of_its_oxygens_on_Hf": 0.67}}, "Si_O_Si_bridges": 43, "oxygens_on_one_Si": 10, "O_O_bonds": 0}, "structure_from_the_learned_potentials": {"cell_angstrom": [10.5, 10.5, 30.0], "elements": "O O Si O O O O Si O O O Si O O O Si O Si Si O O O O O O O Si O Si Si O O O Si O O Si O Si O Si O O O O Si O O Si O Si O O O O Si O O Si O O Si Si O O Si Si O Si Si O O O Hf O Hf O Hf Hf Hf Hf Hf O O O O O Hf O O O O O O O Hf O Hf O Hf O Hf O O Hf O Hf O Hf O O O Hf O O O O Hf O O O O O Hf O Hf Hf O O O Hf O Hf O O O O Hf O Hf O O O O O O Nd O Nd Nd Nd O O Nd O Nd O O O O Nd O Nd O", "tags": "01110110011110011111010011011001010100000110011000001100011110110000110111122212122222121112121122212221112212111122212212121121121111112222212111111111111111111111", "positions_angstrom": [[8.967, 6.445, 8.541], [10.494, 0.325, 13.653], [2.46, 2.885, 11.844], [5.056, 6.616, 10.201], [9.405, 0.626, 8.427], [8.442, 0.492, 15.098], [9.369, 4.811, 10.675], [9.169, 3.607, 6.672], [5.308, 5.463, 5.713], [5.328, 3.547, 14.56], [8.414, 8.286, 13.074], [7.688, 7.2, 12.201], [3.464, 7.543, 12.061], [7.286, 8.563, 8.305], [1.901, 3.538, 7.954], [0.886, 0.206, 12.344], [8.235, 0.63, 10.695], [2.024, 4.358, 9.32], [9.503, 10.491, 9.892], [3.024, 9.517, 10.178], [4.008, 9.13, 7.794], [3.601, 4.717, 9.49], [6.119, 5.39, 8.146], [0.86, 5.498, 9.214], [4.217, 9.978, 12.653], [6.057, 1.186, 11.798], [3.455, 10.267, 8.789], [8.118, 2.988, 12.065], [3.176, 9.152, 11.775], [6.698, 5.622, 6.594], [3.082, 10.198, 5.632], [0.21, 0.362, 10.879], [2.336, 0.606, 7.965], [10.031, 0.472, 15.222], [7.866, 4.524, 6.247], [1.968, 1.415, 12.356], [9.377, 0.523, 6.8], [7.292, 7.122, 6.238], [1.704, 3.716, 6.351], [3.676, 7.601, 5.498], [1.979, 0.696, 6.371], [1.683, 9.303, 12.414], [6.089, 7.643, 12.322], [3.804, 6.419, 7.678], [4.608, 0.813, 9.312], [5.058, 5.108, 14.347], [6.422, 2.602, 9.953], [8.884, 2.026, 6.348], [8.414, 7.812, 9.215], [9.402, 3.874, 8.257], [4.685, 5.792, 8.869], [0.396, 0.261, 6.223], [1.605, 3.458, 10.605], [2.557, 3.73, 13.178], [2.661, 4.949, 5.788], [9.754, 5.168, 9.162], [0.123, 4.007, 5.99], [9.922, 4.318, 13.365], [7.386, 1.932, 11.11], [4.962, 5.405, 12.708], [7.846, 7.278, 10.604], [7.172, 8.71, 6.671], [8.898, 4.45, 12.156], [3.957, 2.565, 11.264], [8.358, 9.813, 6.302], [4.127, 9.036, 6.177], [3.829, 6.07, 6.095], [2.122, 2.226, 5.795], [4.851, 6.73, 11.806], [5.102, 1.763, 10.513], [5.762, 9.239, 6.005], [9.539, 8.898, 9.632], [3.849, 7.882, 16.995], [5.559, 0.553, 20.326], [3.037, 2.15, 16.448], [3.832, 9.467, 22.967], [0.33, 5.586, 24.447], [2.079, 1.63, 24.07], [3.245, 8.22, 15.145], [7.327, 4.223, 22.977], [5.601, 5.699, 20.327], [2.08, 6.883, 24.075], [9.07, 5.633, 22.495], [7.332, 8.031, 24.502], [9.068, 0.382, 22.484], [0.33, 8.029, 24.498], [2.809, 10.126, 15.427], [0.329, 4.22, 22.972], [7.309, 9.635, 20.853], [7.226, 6.939, 20.622], [5.581, 9.602, 18.852], [5.582, 8.353, 22.686], [3.792, 5.914, 14.99], [2.079, 5.632, 22.492], [5.309, 8.335, 14.934], [5.818, 7.211, 16.502], [7.327, 2.778, 24.5], [7.329, 9.469, 22.967], [9.076, 3.107, 22.683], [8.948, 5.787, 20.373], [9.079, 8.353, 22.683], [0.328, 9.468, 22.968], [7.324, 0.336, 24.441], [2.11, 4.657, 18.578], [7.391, 8.365, 19.162], [0.319, 10.108, 20.763], [9.075, 1.632, 24.069], [5.578, 3.106, 22.686], [2.159, 0.371, 20.252], [5.581, 5.635, 22.493], [3.95, 6.911, 20.505], [3.84, 4.433, 20.789], [7.4, 3.125, 19.162], [8.562, 10.035, 18.66], [3.831, 0.333, 24.44], [2.081, 3.103, 22.68], [0.33, 2.776, 24.492], [8.959, 0.501, 20.367], [5.577, 0.383, 22.482], [3.83, 8.028, 24.497], [7.343, 4.414, 20.879], [2.08, 8.353, 22.683], [10.118, 4.898, 16.146], [5.581, 6.882, 24.08], [1.891, 7.339, 19.148], [1.826, 0.644, 16.921], [5.577, 1.629, 24.07], [0.269, 1.78, 15.928], [3.805, 1.593, 20.34], [0.321, 0.335, 24.44], [3.839, 8.3, 19.06], [7.214, 1.682, 20.666], [2.219, 5.683, 20.297], [1.576, 1.663, 18.753], [8.711, 4.737, 18.728], [0.321, 4.914, 20.73], [7.326, 5.586, 24.457], [9.078, 6.883, 24.079], [3.826, 2.775, 24.499], [3.83, 4.22, 22.974], [2.077, 0.38, 22.487], [5.794, 4.408, 18.783], [3.829, 5.585, 24.449], [9.282, 7.405, 19.189], [5.858, 1.735, 18.594], [3.746, 9.587, 20.765], [3.859, 3.104, 18.532], [1.477, 7.317, 15.414], [0.342, 7.853, 17.535], [8.159, 3.974, 15.345], [3.943, 1.647, 14.326], [7.846, 5.619, 12.616], [7.937, 2.72, 17.141], [1.327, 5.125, 14.668], [6.384, 5.718, 15.234], [6.632, 9.804, 13.526], [5.649, 7.061, 18.609], [0.173, 9.87, 16.275], [9.352, 2.222, 19.501], [7.365, 8.268, 17.008], [6.991, 0.43, 16.965], [5.737, 0.662, 15.088], [0.097, 3.503, 18.062], [2.408, 9.802, 18.433]]}, "structure_after_r2SCAN": {"cell_angstrom": [10.5, 10.5, 30.0], "elements": "O O Si O O O O Si O O O Si O O O Si O Si Si O O O O O O O Si O Si Si O O O Si O O Si O Si O Si O O O O Si O O Si O Si O O O O Si O O Si O O Si Si O O Si Si O Si Si O O O Hf O Hf O Hf Hf Hf Hf Hf O O O O O Hf O O O O O O O Hf O Hf O Hf O Hf O O Hf O Hf O Hf O O O Hf O O O O Hf O O O O O Hf O Hf Hf O O O Hf O Hf O O O O Hf O Hf O O O O O O Nd O Nd Nd Nd O O Nd O Nd O O O O Nd O Nd O", "tags": "01110110011110011111010011011001010100000110011000001100011110110000110111122212122222121112121122212221112212111122212212121121121111112222212111111111111111111111", "positions_angstrom": [[8.967, 6.445, 8.541], [10.094, 0.345, 13.397], [2.348, 2.931, 11.825], [5.012, 6.624, 10.187], [9.405, 0.626, 8.427], [7.844, 0.535, 14.699], [9.367, 4.841, 10.678], [9.169, 3.607, 6.672], [5.308, 5.463, 5.713], [5.275, 3.53, 14.415], [8.174, 8.285, 13.176], [7.562, 7.215, 12.21], [3.29, 7.608, 11.846], [7.286, 8.563, 8.305], [1.901, 3.538, 7.954], [0.726, 0.283, 12.319], [8.236, 0.646, 10.671], [2.024, 4.365, 9.306], [9.488, 10.487, 9.882], [2.785, 9.514, 10.043], [4.008, 9.13, 7.794], [3.602, 4.701, 9.481], [6.119, 5.39, 8.146], [0.86, 5.498, 9.214], [4.1, 10.163, 12.263], [6.08, 1.124, 11.883], [3.455, 10.267, 8.789], [8.115, 2.998, 12.044], [3.034, 9.199, 11.61], [6.698, 5.622, 6.594], [3.082, 10.198, 5.632], [0.257, 0.366, 10.78], [2.336, 0.606, 7.965], [9.422, 0.554, 14.894], [7.866, 4.524, 6.247], [1.746, 1.536, 12.447], [9.377, 0.523, 6.8], [7.292, 7.122, 6.238], [1.704, 3.716, 6.351], [3.676, 7.601, 5.498], [1.979, 0.696, 6.371], [1.617, 9.402, 12.466], [5.951, 7.613, 12.262], [3.804, 6.419, 7.678], [4.608, 0.813, 9.312], [4.806, 5.057, 14.305], [6.327, 2.567, 10.06], [8.884, 2.026, 6.348], [8.414, 7.812, 9.215], [9.402, 3.874, 8.257], [4.685, 5.792, 8.869], [0.396, 0.261, 6.223], [1.558, 3.415, 10.528], [2.413, 3.871, 13.092], [2.661, 4.949, 5.788], [9.754, 5.168, 9.162], [0.123, 4.007, 5.99], [9.827, 4.382, 13.396], [7.359, 1.901, 11.159], [4.622, 5.463, 12.703], [7.837, 7.323, 10.621], [7.172, 8.71, 6.671], [8.853, 4.472, 12.147], [3.858, 2.459, 11.364], [8.358, 9.813, 6.302], [4.127, 9.036, 6.177], [3.829, 6.07, 6.095], [2.122, 2.226, 5.795], [4.67, 6.761, 11.774], [5.048, 1.665, 10.636], [5.762, 9.239, 6.005], [9.548, 8.893, 9.613], [3.114, 8.263, 16.562], [4.8, 0.879, 19.86], [2.279, 2.647, 16.053], [3.044, 9.815, 22.499], [-0.458, 5.933, 23.978], [1.291, 1.978, 23.602], [2.502, 8.687, 14.73], [6.54, 4.571, 22.509], [4.818, 6.059, 19.879], [1.292, 7.23, 23.607], [8.282, 5.981, 22.027], [6.544, 8.378, 24.033], [8.28, 0.73, 22.015], [-0.458, 8.376, 24.029], [2.145, 10.606, 15.073], [-0.458, 4.567, 22.504], [6.542, 9.968, 20.381], [6.448, 7.311, 20.143], [4.837, 9.946, 18.393], [4.795, 8.7, 22.218], [3.567, 5.568, 15.221], [1.291, 5.98, 22.023], [4.395, 8.211, 14.368], [4.973, 7.345, 16.119], [6.539, 3.126, 24.031], [6.541, 9.816, 22.499], [8.288, 3.454, 22.215], [8.141, 6.172, 19.892], [8.291, 8.7, 22.215], [-0.459, 9.816, 22.5], [6.536, 0.684, 23.973], [1.434, 5.042, 18.07], [6.617, 8.702, 18.642], [-0.442, 10.446, 20.313], [8.288, 1.98, 23.601], [4.79, 3.454, 22.217], [1.412, 0.732, 19.836], [4.793, 5.982, 22.025], [3.158, 7.286, 20.054], [3.05, 4.795, 20.309], [6.632, 3.461, 18.726], [7.798, 10.372, 18.21], [3.043, 0.681, 23.972], [1.293, 3.451, 22.212], [-0.458, 3.124, 24.024], [8.201, 0.814, 19.933], [4.789, 0.731, 22.013], [3.042, 8.375, 24.029], [6.562, 4.78, 20.418], [1.292, 8.701, 22.215], [9.73, 5.426, 16.074], [4.793, 7.23, 23.611], [1.123, 7.695, 18.587], [1.112, 1.032, 16.569], [4.79, 1.976, 23.602], [-0.486, 1.949, 15.57], [3.066, 1.954, 19.933], [-0.466, 0.683, 23.972], [3.081, 8.683, 18.594], [6.423, 2.016, 20.205], [1.469, 6.083, 19.8], [0.84, 2.071, 18.371], [7.905, 5.092, 18.271], [-0.45, 5.265, 20.148], [6.539, 5.934, 23.989], [8.291, 7.231, 23.611], [3.039, 3.123, 24.031], [3.042, 4.567, 22.506], [1.289, 0.728, 22.019], [5.022, 4.746, 18.349], [3.042, 5.933, 23.981], [8.486, 7.709, 18.613], [5.099, 2.091, 18.093], [2.992, 9.943, 20.33], [3.126, 3.448, 18.205], [1.095, 7.332, 14.935], [-0.42, 7.759, 16.881], [7.865, 4.417, 15.155], [3.58, 1.87, 14.273], [7.73, 5.605, 12.569], [7.411, 2.994, 16.796], [1.215, 5.04, 14.795], [6.056, 5.932, 15.011], [6.169, 9.676, 13.532], [4.862, 7.381, 18.187], [-0.401, 9.987, 15.955], [8.602, 2.59, 19.237], [6.46, 8.596, 16.459], [6.438, 0.832, 16.618], [5.026, 0.438, 14.974], [-0.605, 3.897, 17.957], [1.804, 10.264, 18.037]]}, "notes_on_the_results": {"known_limit": "Where our DFT code holds a lanthanide's 4f shell in the core, it uses pslibrary's PAW files with an added f projector. That projector was set by agreement with VASP, so a repeat in VASP isn't wholly independent. "}, "run_times": ["melt and quench of 2 cells with the learned potential PET-MAD, 64 runs (164 atoms): 2,869 to 5,592 s each on 4 vCPUs (AMD EPYC, Intel Xeon).", "r²SCAN relaxation in our DFT code, 127 runs (164 atoms): 146 to 1,504 s each on 16 vCPUs (AMD EPYC, Intel Xeon).", "HSE06 single point in our DFT code, 4 runs (164 atoms): 504 to 680 s each on 16 vCPUs (AMD EPYC, Intel Xeon)."]}